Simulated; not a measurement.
{"formula": "CoP", "space_group": "Cmc2_1", "property": "orbital make-up of the electronic states", "method": {"name": "r²SCAN, with Löwdin's projections of the states", "program": "our DFT code", "known_error": "In our tests on 61 crystals, our DFT code and VASP agreed within 0.05 eV on a centre and 1 point on a share nine times in ten, but another choice of orbitals often changes a share by 10 to 60% of itself, and typically moves a centre by 0.1 eV, or by 0.3 for an early metal's d and 0.7 for a metal's p."}, "notes": ["Our DFT code projects the states on free atoms' orbitals, made orthogonal by Löwdin's method, and our own script averages over energy, so counts and shares are approximate.", "A shell's centre is the mean energy of the middle 80% of its filled states, over all its element's atoms, and its marks are the means around their 10% and 90% points. Its count includes its share of the bonds, so a formally empty shell has one too.", "Energies are from the Fermi level, and states are counted down to −12 eV, or −17 for P 3p. A shell may have gaps between its marks, so its centre is a mean and needn't be a level. Weight in a distant band can pull a mark far out, and the centre too.", "Densities of states are of both spins, and are converged to about 5%, except beside narrow peaks and in dips. Those at the Fermi level are averaged over about 0.1 eV, so beside a steep edge they take in its tail.", "The rest of the states lies in shells that aren't named, such as most elements' outer s, or in no orbital, as between the atoms. Most metals' empty p shells aren't projected on, so their neighbours' counts and shares take in part of that weight.", "The remaining notes are on the crystal's structure and ground state.", "r²SCAN puts the magnetic metals Cr, Fe and Co too low in energy beside many of their compounds, so one that has been made can seem unstable, most of all where that element is among its competing phases."], "structure": {"cell": {"a": 9.756, "b": 5.799, "c": 4.944}, "sites": [["Co", "4a", 0, 0.0408, 0], ["Co", "8b", 0.1395, 0.4438, 0.0316], ["P", "4a", 0, 0.3067, 0.3269], ["P", "8b", 0.1651, 0.1866, 0.7002]], "relaxed_in": "r²SCAN", "starting_structure": "a guess, made by putting other elements into another crystal's structure, and relaxing or resizing it with learned potentials"}, "values": {"filled_shells": {"Co 3d": {"electrons_per_atom": 8.0, "centre_eV": -2.41, "lower_mark_eV": -5.0, "upper_mark_eV": -0.9}, "P 3p": {"electrons_per_atom": 3.5, "centre_eV": -5.02, "lower_mark_eV": -8.5, "upper_mark_eV": -2.0}}, "states_at_the_fermi_level_per_eV_per_atom": 0.41, "mean_states_per_eV_per_atom_in_ranges_from_the_fermi_level": {"−1.5 to 0 eV": 0.89, "−0.3 to 0 eV": 0.47, "0 to 0.3 eV": 0.43, "0 to 1.5 eV": 0.43}, "shares_at_the_fermi_level_percent": {"Co 3d": 74, "P 3p": 18, "the rest": 8}, "states_at_the_fermi_level_per_eV_per_atom_of_its_element": {"Co 3d": 0.62, "P 3p": 0.15}}, "ground_state": {"method": "r²SCAN", "program": "our DFT code", "energy_above_hull_meV_per_atom": 42, "magnetic_order": "none"}, "notes_on_the_results": {"notes": ["Within 1.5 eV of the Fermi level the density of states, per eV and atom and averaged over about 0.1 eV, is highest (1.61) at −1.30 eV. It stays above half of that from −2.83 to −0.83 eV, which reaches beyond those 1.5 eV. Within 1.5 eV of the Fermi level it is lowest (0.32) at +0.75 eV.", "The remaining notes are on the crystal's structure and ground state.", "The crystal lies 42 meV per atom above another structure of this formula, a measured one (COD 9008928) in space group Pnma."]}, "run_times": {"this_property": ["Our DFT code, r²SCAN single point with density of states (12 atoms, 7×7×7 k-mesh, 13×13×13 k-mesh for the density of states): 50 s on 16 vCPUs (Intel Xeon)."]}}